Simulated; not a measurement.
{"subject": "Diffusion of one Au adatom at a close-packed step of Pt(100)", "series": ["Adatoms at a close-packed step of Pt(100), in which the adatom changes", "Au adatoms at a close-packed step of metals' fcc (100) faces, in which the substrate's metal changes"], "substrate": "The cell has Pt₈₀ and one adatom, in 11.10 × 12.72 Å at 84°, and is 23.7 Å high. It was cut from the fcc crystal (a = 3.926 Å in r²SCAN+rVV10), with close-packed rows along x, and its lowest 40 atoms are held. The slab is the vicinal (9 1 1) face, whose straight steps have no kinks and lie only four or five rows apart. The clean slab was relaxed in each semilocal method, also from one random shake, which found nothing lower by over 0.02 eV. No other reconstruction was tried, whatever the real face does.", "method": {"r²SCAN+rVV10": "Plane-wave PAW in the DFT code, with a cutoff of 570 eV (the middle of a smooth one), 3 × 3 k-points centred on Γ, Gaussian smearing of 0.15 eV extrapolated to zero, and a dipole correction. Sites and saddles were run without spin, unless a test of each found a lower magnetic state. Each site and saddle is converged to 0.03 eV/Å on DFT's own forces, and each saddle's DFT curvature along its path is negative or nearly zero, unless a doubt says otherwise. Forces had an SCF tolerance of 1e-6 eV an atom, which is looser than the default. Each energy had the default, and the program's search for lower electronic states.", "PBEsol": "Converged in the same way at its own lattice constant (-0.2%), with a cutoff of 420 eV. Its points began at r²SCAN+rVV10's, and it had no search of its own for other sites or paths.", "RPBE": "Converged in the same way at its own lattice constant (+1.7%), with a cutoff of 420 eV. Its points began at r²SCAN+rVV10's, and it had no search of its own for other sites or paths.", "search": "The learned potential PET-MAD-S v1.6.0, corrected to this case's 31 r²SCAN+rVV10 points, proposed the structures. From 25 unlike places it found 4 sites and traced 6 paths between sites, and 1 exchange with one surface atom, of which DFT followed the lowest if it came within about 0.6 eV of the hops. Every energy here is DFT's, but which sites a saddle joins, and the stability of each point in other directions, rest on that corrected potential.", "left_out": "The energies have no zero-point or thermal part, and no spin–orbit coupling. The cell is neutral, and the surface has no defects but those named."}, "known_errors": ["Against 5 measured barriers along steps, r²SCAN+rVV10's median error is 35% (0.27 eV), and against 10 measured Ehrlich–Schwoebel barriers it is 0.15 eV (120% of their mean size), with 0.68 eV the worst. PBEsol's are 39% and 136%, and RPBE's 30% and 98%. Always guessing the median measured value would err by 18% and 0.05 eV (44%), so both miss our marks. It was noticed afterwards that one measured descent probably counts from a trap at the step's brink. Counted so, r²SCAN+rVV10's median error falls to 0.10 eV (85%), which still misses. Real steps have kinks, at which descent can be easier. On flat faces, mostly of metals, r²SCAN+rVV10's barriers have a median error of 26% against 87 measurements, which misses our mark of 20%.", "Against 26 measured adsorption energies of metal atoms, nearly all on metals, r²SCAN+rVV10's median error is 26% (0.53 eV; always guessing the measured median gives 15%), and it binds too strongly in 21. That misses our mark of 10%.", "A harder search from other starts, begun on another potential, was made for 7 random cases of this sort (1 slower one had not ended, and may do worse). It changed none of 27 barriers by over 0.03 eV, and 1 more had a value in only one of the searches. Rearranged structures are only met by chance, and it met one over 0.1 eV below the usual search's lowest in none of those cases.", "In 4 random cases at steps, one more layer with a finer k-mesh and more vacuum changed barriers by a mean of 0.02 eV (4% of their mean size) and at most 0.05 eV, and adsorption energies by a mean of 0.01 eV (1% or less of their mean size) and at most 0.01 eV. It changed one case's Ehrlich–Schwoebel barriers by more, from +0.09 to -0.06 eV by a hop, and from -0.07 to -0.16 by exchange. Wider terraces weren't tried. "], "meanings": "An adsorption energy is from the clean slab and the free atom, and is negative where the atom binds. The terrace's hop runs along the step, between the first and second rows behind the edge's own. A barrier for descending counts from the lowest site at the brink, or from the terrace's if the brink has none. An Ehrlich–Schwoebel barrier is the descent's saddle less that of the terrace's hop. In an exchange the adatom takes the place of an atom of the edge, and pushes it out to the step's foot. Exchange on the terrace and along the foot isn't covered, though on some (100) faces it is the terrace's easier move.", "doubts": ["Some of these results are doubtful; see the notes after them."], "energies_eV": {"barrier for hopping on the terrace": {"r²SCAN+rVV10": 0.646, "PBEsol": 0.702, "RPBE": 0.492}, "barrier for hopping along the step's foot": {"r²SCAN+rVV10": 0.423, "PBEsol": 0.458, "RPBE": 0.331}, "barrier for descending by a hop": {"r²SCAN+rVV10": 0.669, "PBEsol": 0.7, "RPBE": 0.444}, "Ehrlich–Schwoebel barrier, by a hop": {"r²SCAN+rVV10": 0.006, "PBEsol": -0.038, "RPBE": -0.09}, "barrier for descending by exchange": {"r²SCAN+rVV10": 1.226, "PBEsol": 1.356, "RPBE": 1.171}, "Ehrlich–Schwoebel barrier, by exchange": {"r²SCAN+rVV10": 0.563, "PBEsol": 0.618, "RPBE": 0.638}, "energy at the step's foot, from the terrace": {"r²SCAN+rVV10": -0.117, "PBEsol": -0.114, "RPBE": -0.01}, "adsorption energy at the step's foot": {"r²SCAN+rVV10": -4.002, "PBEsol": -3.916, "RPBE": -2.72}}, "agreement_between_methods": ["The barrier for hopping along the step's foot spans 0.127 eV among these 3 methods, or 31% of their mean size.", "The adsorption energy at the step's foot spans 1.282 eV among these 3 methods, or 36% of their mean size.", "Of descent by a hop and descent by exchange, descent by a hop is lower in r²SCAN+rVV10, PBEsol and RPBE."], "rates_per_second": {"about": "At 25, 100, 250 and 400 °C, for crossing one copy of that saddle from the site that its barrier counts from, by transition-state theory with no tunnelling or recrossing. Every method takes r²SCAN+rVV10's prefactors, which treat the adatom alone, on a held slab, as a quantum harmonic oscillator. The prefactors haven't been checked against measurements, and an error of 0.1 eV in a barrier changes a rate 49-fold at 25 °C and 5.6-fold at 400 °C.", "hopping on the terrace": {"prefactor": "2.0e12, 2.0e12, 2.0e12, 2.0e12 (from vibrations of 2.3, 2.3 and 3.3 THz at the site, and 2.5 and 3.7 THz across the saddle)", "r²SCAN+rVV10": "2.4e1, 3.7e3, 1.2e6, 2.9e7", "PBEsol": "2.7e0, 6.5e2, 3.4e5, 1.1e7", "RPBE": "9.5e3, 4.4e5, 3.6e7, 4.1e8", "fastest_over_slowest": "3.5e3, 6.9e2, 1.1e2, 37"}, "hopping along the step's foot": {"prefactor": "2.6e12, 2.6e12, 2.6e12, 2.6e12 (from vibrations of 2.1, 2.5 and 3.2 THz at the site, and 1.8 and 3.6 THz across the saddle)", "r²SCAN+rVV10": "1.9e5, 5.1e6, 2.2e8, 1.8e9", "PBEsol": "4.7e4, 1.7e6, 1.0e8, 9.7e8", "RPBE": "6.6e6, 8.8e7, 1.7e9, 8.7e9", "fastest_over_slowest": "1.4e2, 52, 17, 8.9"}, "descending by a hop": {"prefactor": "2.0e12, 2.0e12, 2.0e12, 2.0e12 (from vibrations of 2.3, 2.4 and 3.3 THz at the site, and 2.5 and 3.7 THz across the saddle)", "r²SCAN+rVV10": "9.7e0, 1.8e3, 7.1e5, 1.9e7", "PBEsol": "2.9e0, 7.0e2, 3.6e5, 1.1e7", "RPBE": "6.2e4, 2.0e6, 1.0e8, 9.4e8", "fastest_over_slowest": "2.1e4, 2.9e3, 2.9e2, 83"}, "descending by exchange": {"prefactor": "2.0e12, 2.0e12, 2.0e12, 2.0e12 (assumed to be that for hopping on the terrace, so these rates may be tenfold off or more)", "r²SCAN+rVV10": "3.7e-9, 5.4e-5, 3.0e0, 1.3e3", "PBEsol": "2.3e-11, 9.5e-7, 1.7e-1, 1.4e2", "RPBE": "3.1e-8, 3.0e-4, 1.0e1, 3.3e3", "fastest_over_slowest": "1.3e3, 3.2e2, 61, 24"}}, "sites_and_saddles_in_r²SCAN+rVV10": {"terrace site": {"nearest_neighbours_A": "2 Pt at 2.68, 2 Pt at 2.70", "distance_beyond_the_edge's_row_A": -4.09, "height_over_the_edge's_row_A": 1.86, "most_displaced_atom_of_the_slab": "Pt, by 0.11 Å", "adatom's_Bader_charge_e": -0.02, "adatom's_Hirshfeld_moment_muB": 0.0, "change_in_the_work_function_eV": -0.19, "atoms_around_the_adatom_A": "Au 0.00 0.00 0.00; Pt -1.47 -1.18 -1.91; Pt 1.47 -1.19 -1.91; Pt 1.45 1.69 -1.53; Pt -1.45 1.69 -1.53; Pt 0.00 0.51 -3.58"}, "saddle on the terrace": {"energy_over_the_terrace_site_eV": 0.646, "nearest_neighbours_A": "2 Pt at 2.57", "distance_beyond_the_edge's_row_A": -4.06, "height_over_the_edge's_row_A": 2.2, "most_displaced_atom_of_the_slab": "Pt, by 0.14 Å", "adatom's_Bader_charge_e": -0.01, "adatom's_Hirshfeld_moment_muB": 0.0, "change_in_the_work_function_eV": -0.28, "adatom's_rough_share_of_the_motion_along_the_path": 0.96, "atoms_around_the_adatom_A": "Au 0.00 0.00 0.00; Pt 0.00 -1.23 -2.26; Pt 0.00 1.77 -1.87; Pt 2.78 1.65 -1.88; Pt -2.79 -1.09 -2.26; Pt 2.78 -1.10 -2.26; Pt -2.78 1.66 -1.89; Pt -1.37 0.54 -3.93; Pt 1.37 0.54 -3.93"}, "site at the brink": {"energy_over_the_terrace_site_eV": -0.017, "nearest_neighbours_A": "2 Pt at 2.68, 2 Pt at 2.70", "distance_beyond_the_edge's_row_A": -1.35, "height_over_the_edge's_row_A": 1.81, "most_displaced_atom_of_the_slab": "Pt, by 0.11 Å", "adatom's_Bader_charge_e": -0.04, "adatom's_Hirshfeld_moment_muB": 0.0, "change_in_the_work_function_eV": -0.21, "atoms_around_the_adatom_A": "Au 0.00 0.00 0.00; Pt -1.47 -1.16 -1.92; Pt 1.47 -1.17 -1.92; Pt -1.45 1.67 -1.54; Pt 1.45 1.67 -1.54; Pt 0.00 0.60 -3.59"}, "saddle of the descent by a hop": {"energy_over_the_terrace_site_eV": 0.652, "nearest_neighbours_A": "2 Pt at 2.57", "distance_beyond_the_edge's_row_A": 0.3, "height_over_the_edge's_row_A": 2.11, "most_displaced_atom_of_the_slab": "Pt, by 0.14 Å", "adatom's_Bader_charge_e": -0.04, "adatom's_Hirshfeld_moment_muB": 0.0, "change_in_the_work_function_eV": -0.26, "adatom's_rough_share_of_the_motion_along_the_path": 0.99, "atoms_around_the_adatom_A": "Au 0.00 0.00 0.00; Pt 1.51 0.01 -2.08; Pt -1.51 0.01 -2.08; Pt 1.39 -2.68 -2.48; Pt -1.40 -2.69 -2.48; Pt 0.00 1.85 -3.46"}, "saddle of the descent by exchange": {"energy_over_the_terrace_site_eV": 1.209, "nearest_neighbours_A": "1 Pt at 2.58, 1 Pt at 2.60, 1 Pt at 2.61, 1 Pt at 2.93, 1 Pt at 3.06", "distance_beyond_the_edge's_row_A": -0.62, "height_over_the_edge's_row_A": 1.03, "most_displaced_atom_of_the_slab": "Pt, by 1.71 Å, with its neighbours 1 Pt at 2.48, 1 Au at 2.58, 1 Pt at 2.65, 1 Pt at 2.84 Å", "adatom's_Bader_charge_e": -0.01, "adatom's_Hirshfeld_moment_muB": 0.0, "change_in_the_work_function_eV": -0.11, "adatom's_rough_share_of_the_motion_along_the_path": 0.44, "atoms_around_the_adatom_A": "Au 0.00 0.00 0.00; Pt -1.07 2.33 -0.31; Pt -0.77 -2.14 -1.25; Pt 2.33 0.79 -0.87; Pt 0.67 -0.21 -2.84; Pt 2.05 -1.92 -1.22; Pt 0.76 2.55 -2.21; Pt -2.00 -0.23 -2.85; Pt -3.43 0.86 -0.89; Pt -3.48 -1.93 -1.27"}, "site at the step's foot": {"energy_over_the_terrace_site_eV": -0.117, "nearest_neighbours_A": "2 Pt at 2.71, 2 Pt at 2.74, 1 Pt at 2.82", "distance_beyond_the_edge's_row_A": 2.86, "height_over_the_edge's_row_A": 0.11, "most_displaced_atom_of_the_slab": "Pt, by 0.19 Å", "adatom's_Bader_charge_e": 0.0, "adatom's_Hirshfeld_moment_muB": 0.0, "change_in_the_work_function_eV": -0.1, "atoms_around_the_adatom_A": "Au 0.00 0.00 0.00; Pt 1.48 -1.02 -2.03; Pt -1.48 -1.02 -2.04; Pt -1.44 1.73 -1.58; Pt 1.43 1.73 -1.57; Pt 0.00 -2.77 -0.52; Pt 0.00 0.55 -3.74; Pt 2.80 -2.83 -0.54; Pt -2.80 -2.83 -0.54"}, "saddle along the step's foot": {"energy_over_the_terrace_site_eV": 0.306, "nearest_neighbours_A": "1 Pt at 2.59, 1 Pt at 2.78, 1 Pt at 2.86, 1 Pt at 2.87", "distance_beyond_the_edge's_row_A": 2.51, "height_over_the_edge's_row_A": 0.5, "most_displaced_atom_of_the_slab": "Pt, by 0.31 Å", "adatom's_Bader_charge_e": 0.01, "adatom's_Hirshfeld_moment_muB": 0.0, "change_in_the_work_function_eV": -0.13, "adatom's_rough_share_of_the_motion_along_the_path": 0.96, "atoms_around_the_adatom_A": "Au 0.00 0.00 0.00; Pt 0.00 -0.66 -2.50; Pt 0.00 2.10 -1.83; Pt 1.39 -2.36 -0.84; Pt -1.39 -2.36 -0.85; Pt -2.81 -0.54 -2.24; Pt 2.81 -0.53 -2.24; Pt -2.77 2.11 -1.94; Pt 2.77 2.12 -1.94"}}, "clean_surface": {"work_function_eV": {"r²SCAN+rVV10": 5.72, "PBEsol": 5.71, "RPBE": 5.43}}, "free_atom": {"moment_muB": {"r²SCAN+rVV10": 1.0, "PBEsol": 1.0, "RPBE": 1.0}}, "notes_on_the_results": {"doubts": ["For the terrace site, saddle on the terrace, site at the brink, saddle of the descent by a hop, saddle of the descent by exchange, site at the step's foot, saddle along the step's foot and clean slab, the program warned in r²SCAN+rVV10 that it couldn't rule out a lower magnetic state."]}, "run_times": ["r²SCAN+rVV10 relaxation of a bulk metal in the DFT code (1 atoms): 10 s on 8 vCPUs (AMD EPYC).", "r²SCAN+rVV10 relaxation of a clean slab (80 atoms): 2,589 s on 16 vCPUs (AMD EPYC).", "search for sites and paths on the learned potential PET-MAD-S v1.6.0 (81 atoms): 400 s on 8 vCPUs (AMD EPYC).", "r²SCAN+rVV10 single points that steer the search in the DFT code, 5 runs (81 atoms): 10 to 34 s each on one H100.", "search for sites and paths on the learned potential PET-MAD-S v1.6.0, corrected to the DFT points so far, 4 runs (81 atoms): 146 to 575 s each on 8 vCPUs (AMD EPYC, Intel Xeon).", "r²SCAN+rVV10 points that settle a minimum, and its search for lower states, in the DFT code, 3 runs (81 atoms): 94 to 98 s each on one H100.", "r²SCAN+rVV10 points that settle a saddle, and its search for lower states, in the DFT code, 4 runs (81 atoms): 101 to 124 s each on one H100.", "r²SCAN+rVV10 single point of a clean slab, with the search for lower states, in the DFT code (80 atoms): 2,770 s on 16 vCPUs (Intel Xeon 6975P-C).", "r²SCAN+rVV10 states of a free atom in the DFT code (1 atoms): 41 s on 8 vCPUs (AMD EPYC).", "r²SCAN+rVV10 single points for the adatom's vibrations in the DFT code, 6 runs (81 atoms): 30 to 38 s each on one H100.", "PBEsol relaxation of a bulk metal in the DFT code (1 atoms): 7 s on 8 vCPUs (AMD EPYC).", "PBEsol relaxation of a clean slab, 2 runs (80 atoms): 91 to 442 s each on 16 vCPUs (AMD EPYC, Intel Xeon).", "PBEsol single point of a clean slab, with the search for lower states, in the DFT code (80 atoms): 520 s on 16 vCPUs (Intel Xeon).", "PBEsol states of a free atom in the DFT code (1 atoms): 10 s on 8 vCPUs (AMD EPYC).", "PBEsol points that settle a minimum, and its search for lower states, in the DFT code, 3 runs (81 atoms): 27 to 36 s each on one H100.", "PBEsol points that settle a saddle, and its search for lower states, in the DFT code, 4 runs (81 atoms): 40 to 49 s each on one H100.", "RPBE relaxation of a bulk metal in the DFT code (1 atoms): 8 s on 8 vCPUs (AMD EPYC).", "RPBE relaxation of a clean slab, 2 runs (80 atoms): 91 to 524 s each on 16 vCPUs (Intel Xeon, Intel Xeon 6975P-C).", "RPBE single point of a clean slab, with the search for lower states, in the DFT code (80 atoms): 491 s on 16 vCPUs (Intel Xeon).", "RPBE states of a free atom in the DFT code (1 atoms): 9 s on 8 vCPUs (AMD EPYC).", "RPBE points that settle a minimum, and its search for lower states, in the DFT code, 3 runs (81 atoms): 32 to 45 s each on one H100.", "RPBE points that settle a saddle, and its search for lower states, in the DFT code, 4 runs (81 atoms): 35 to 79 s each on one H100."]}